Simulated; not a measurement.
{"formula": "ZrGeO4", "space_group": "I4_1/amd", "property": "shifts of the vibrations at Γ with pressure", "method": {"name": "harmonic modes at Γ, from force constants by perturbation theory in r²SCAN, in cells with 2% less and more volume, with the shape and atoms relaxed", "program": "The DFT code, with our own scripts for the modes and their slopes", "known_error": "In our tests on 14 insulators without moments, half of 62 measured slopes, all under 10 cm⁻¹ per GPa, were met within 0.4, and nine in ten within 1.1."}, "notes": ["A Grüneisen parameter is −d ln ν/d ln V, and a slope is that times the frequency over the bulk modulus, both at zero pressure and 0 K.", "In our tests, two codes' Grüneisen parameters differed by up to 0.15 for lines above 170 cm⁻¹, and mostly by up to 0.4 for those from 90 to 150, and none under 90 was compared. For a line near 90 cm⁻¹ that pressure softens fast, they were −5.9 and −4.4.", "Polar modes are taken at their transverse frequencies.", "The remaining notes are on the crystal's structure and ground state.", "The gap in r²SCAN is typically 20 to 30% too narrow, by our tests."], "caution": "The crystal's structure or ground state is in some doubt; see the notes after the results.", "structure": {"origin_choice": 2, "cell": {"a": 6.712, "c": 6.276}, "sites": [["Zr", "4a", 0, 0.75, 0.125], ["Ge", "4b", 0, 0.25, 0.375], ["O", "16h", 0, 0.0626, 0.1828]], "relaxed_in": "r²SCAN", "starting_structure": "a calculated one from the Open Quantum Materials Database"}, "values": {"highest_mode_slope_cm-1_per_GPa": 5.9, "highest_mode_gruneisen_parameter": 1.36, "least_gruneisen_parameter_of_modes_from_50_cm-1": -9.2, "modes": [{"frequency_cm-1": 109, "symmetry": "B1u", "allowed_in": "neither Raman nor infrared", "gruneisen_parameter": -9.2, "slope_cm-1_per_GPa": -4.8, "kinetic_energy_and_motion": "O 100%; turns GeO₄ groups"}, {"frequency_cm-1": 151, "symmetry": "Eg", "allowed_in": "Raman", "gruneisen_parameter": 0.0, "slope_cm-1_per_GPa": 0.0, "kinetic_energy_and_motion": "Ge 59%, O 22%, Zr 19%; shifts GeO₄ groups"}, {"frequency_cm-1": 188, "symmetry": "B1g", "allowed_in": "Raman", "gruneisen_parameter": 2.05, "slope_cm-1_per_GPa": 1.8, "kinetic_energy_and_motion": "Zr 92%"}, {"frequency_cm-1": 191, "symmetry": "Eg", "allowed_in": "Raman", "gruneisen_parameter": -0.8, "slope_cm-1_per_GPa": -0.7, "kinetic_energy_and_motion": "O 80%, Zr 19%; turns GeO₄ groups"}, {"frequency_cm-1": 204, "symmetry": "B2g", "allowed_in": "Raman", "gruneisen_parameter": -1.83, "slope_cm-1_per_GPa": -1.8, "kinetic_energy_and_motion": "O 100%; bends GeO₄ groups"}, {"frequency_cm-1": 215, "symmetry": "A2g", "allowed_in": "neither Raman nor infrared", "gruneisen_parameter": -1.47, "slope_cm-1_per_GPa": -1.5, "kinetic_energy_and_motion": "O 100%; turns GeO₄ groups"}, {"frequency_cm-1": 249, "symmetry": "Eu", "allowed_in": "infrared", "gruneisen_parameter": 2.06, "slope_cm-1_per_GPa": 2.4, "kinetic_energy_and_motion": "Zr 52%, O 40%"}, {"frequency_cm-1": 266, "symmetry": "Eu", "allowed_in": "infrared", "gruneisen_parameter": -0.52, "slope_cm-1_per_GPa": -0.7, "kinetic_energy_and_motion": "Ge 47%, O 46%; bends GeO₄ groups"}, {"frequency_cm-1": 289, "symmetry": "A2u", "allowed_in": "infrared", "gruneisen_parameter": 1.47, "slope_cm-1_per_GPa": 2.0, "kinetic_energy_and_motion": "Zr 50%, O 45%; stretches Zr–O"}, {"frequency_cm-1": 296, "symmetry": "B1g", "allowed_in": "Raman", "gruneisen_parameter": 1.13, "slope_cm-1_per_GPa": 1.6, "kinetic_energy_and_motion": "Ge 64%, O 28%; shifts GeO₄ groups"}, {"frequency_cm-1": 307, "symmetry": "Eg", "allowed_in": "Raman", "gruneisen_parameter": 3.08, "slope_cm-1_per_GPa": 4.5, "kinetic_energy_and_motion": "Zr 59%, O 23%, Ge 18%; stretches Zr–O"}, {"frequency_cm-1": 350, "symmetry": "Eu", "allowed_in": "infrared", "gruneisen_parameter": 1.2, "slope_cm-1_per_GPa": 2.0, "kinetic_energy_and_motion": "O 99%; turns GeO₄ groups"}, {"frequency_cm-1": 358, "symmetry": "A1u", "allowed_in": "neither Raman nor infrared", "gruneisen_parameter": 0.12, "slope_cm-1_per_GPa": 0.2, "kinetic_energy_and_motion": "O 100%; bends GeO₄ groups"}, {"frequency_cm-1": 379, "symmetry": "A1g", "allowed_in": "Raman", "gruneisen_parameter": 0.95, "slope_cm-1_per_GPa": 1.7, "kinetic_energy_and_motion": "O 100%; bends GeO₄ groups"}, {"frequency_cm-1": 426, "symmetry": "Eg", "allowed_in": "Raman", "gruneisen_parameter": 0.49, "slope_cm-1_per_GPa": 1.0, "kinetic_energy_and_motion": "O 85%; bends GeO₄ groups"}, {"frequency_cm-1": 435, "symmetry": "A2u", "allowed_in": "infrared", "gruneisen_parameter": 0.89, "slope_cm-1_per_GPa": 1.9, "kinetic_energy_and_motion": "Ge 49%, O 42%; bends GeO₄ groups"}, {"frequency_cm-1": 517, "symmetry": "B1g", "allowed_in": "Raman", "gruneisen_parameter": 0.88, "slope_cm-1_per_GPa": 2.2, "kinetic_energy_and_motion": "O 83%, Ge 16%; bends GeO₄ groups"}, {"frequency_cm-1": 526, "symmetry": "B2u", "allowed_in": "neither Raman nor infrared", "gruneisen_parameter": 0.9, "slope_cm-1_per_GPa": 2.3, "kinetic_energy_and_motion": "O 100%; bends GeO₄ groups"}, {"frequency_cm-1": 707, "symmetry": "Eu", "allowed_in": "infrared", "gruneisen_parameter": 1.77, "slope_cm-1_per_GPa": 6.0, "kinetic_energy_and_motion": "O 87%; stretches Ge–O antisymmetrically"}, {"frequency_cm-1": 781, "symmetry": "Eg", "allowed_in": "Raman", "gruneisen_parameter": 1.48, "slope_cm-1_per_GPa": 5.5, "kinetic_energy_and_motion": "O 90%; stretches Ge–O antisymmetrically"}, {"frequency_cm-1": 815, "symmetry": "A2u", "allowed_in": "infrared", "gruneisen_parameter": 1.57, "slope_cm-1_per_GPa": 6.1, "kinetic_energy_and_motion": "O 85%; stretches Ge–O antisymmetrically"}, {"frequency_cm-1": 875, "symmetry": "B1g", "allowed_in": "Raman", "gruneisen_parameter": 1.43, "slope_cm-1_per_GPa": 6.0, "kinetic_energy_and_motion": "O 89%; stretches Ge–O antisymmetrically"}, {"frequency_cm-1": 878, "symmetry": "B2u", "allowed_in": "neither Raman nor infrared", "gruneisen_parameter": 1.43, "slope_cm-1_per_GPa": 6.0, "kinetic_energy_and_motion": "O 100%; stretches Ge–O symmetrically"}, {"frequency_cm-1": 908, "symmetry": "A1g", "allowed_in": "Raman", "gruneisen_parameter": 1.36, "slope_cm-1_per_GPa": 5.9, "kinetic_energy_and_motion": "O 100%; stretches Ge–O symmetrically"}], "bulk_modulus_GPa": 210, "percent_change_of_axes_for_1_percent_of_volume": {"a": 0.4, "c": 0.21}}, "measured": ["Measured on ZrGeO4 (I41/a): bulk modulus 238 GPa.", "Measured on ZrGeO4 (I41/a): bulk modulus 238 GPa (high-pressure angle-dispersive powder X-ray diffraction)."], "ground_state": {"method": "r²SCAN", "program": "dft", "energy_above_hull_meV_per_atom": 20, "magnetic_order": "none"}, "notes_on_the_results": {"notes": ["A separate calculation of its harmonic spectrum, by frozen waves, found no imaginary mode at its own wavevectors.", "The remaining notes are on the crystal's structure and ground state.", "The crystal lies 20 meV per atom above another structure of this formula, a measured one (COD 1542115) in space group I4_1/a."]}, "run_times": {"this_property": ["r²SCAN relaxation in a fixed cell, 5 runs (12 atoms, 256 k-points): from 5 s to 11 s (both of those: 3 steps) on 16 vCPUs, summing to 39 s.", "r²SCAN DFPT Γ-point phonons with their ground state, 3 runs (12 atoms, 4×4×4 k-mesh): 19 to 26 s each on 16 vCPUs (Intel Xeon), summing to 64 s.", "Together these used 27 vCPU-minutes."]}}